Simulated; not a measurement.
{"formula": "ZnAl2Se4", "space_group": "P-42m", "property": "orbital make-up of the electronic states", "method": {"name": "r²SCAN, with Löwdin's projections of the states", "program": "our DFT code", "known_error": "In our tests on 61 crystals, our DFT code and VASP agreed within 0.05 eV on a centre and 1 point on a share nine times in ten, but another choice of orbitals often changes a share by 10 to 60% of itself, and typically moves a centre by 0.1 eV, or by 0.3 for an early metal's d and 0.7 for a metal's p."}, "notes": ["Our DFT code projects the states on free atoms' orbitals, made orthogonal by Löwdin's method, and our own script averages over energy, so counts and shares are approximate.", "A shell's centre is the mean energy of the middle 80% of its filled states, over all its element's atoms, and its marks are the means around their 10% and 90% points. Its count includes its share of the bonds, so a formally empty shell has one too.", "In our tests against measurement (in arXiv:1505.05245 and arXiv:2007.11150), r²SCAN put the d states of Zn and Cd 1.6 to 3.2 eV too high.", "Energies are from the valence-band top, and states are counted down to −17 eV. A shell may have gaps between its marks, so its centre is a mean and needn't be a level. Weight in a distant band can pull a mark far out, and the centre too.", "The shares of the highest filled and the lowest empty state are means over any states that are degenerate with them. Those within 0.3 eV can differ, since a flatter band nearby can outweigh that state.", "These states are calculated without spin–orbit coupling, which would split Se 4p.", "The remaining notes are on the crystal's structure and ground state.", "The gap in r²SCAN is typically 20 to 30% too narrow, by our tests."], "caution": "Some of these results are doubtful; see the notes after them.", "values": {"filled_shells": {"Zn 3d": {"electrons_per_atom": 10.0, "centre_eV": -6.25, "lower_mark_eV": -6.4, "upper_mark_eV": -5.8}, "Al 3p": {"electrons_per_atom": 1.6, "centre_eV": null, "lower_mark_eV": null, "upper_mark_eV": -1.7}, "Se 4p": {"electrons_per_atom": 4.7, "centre_eV": -2.25, "lower_mark_eV": -5.0, "upper_mark_eV": -0.4}}, "shares_within_0.3_eV_of_the_valence_band_top_percent": {"Se 4p": 93, "Al 3p": 2, "Zn 3d": 2, "the rest": 4}, "shares_within_0.3_eV_of_the_conduction_band_bottom_percent": {"Se 4p": 14, "Al 3p": 10, "the rest": 75}, "shares_of_the_highest_filled_state_percent": {"Se 4p": 94, "Zn 3d": 2, "Al 3p": 1, "the rest": 3}, "shares_of_the_lowest_empty_state_percent": {"Se 4p": 13, "the rest": 87}}, "structure": {"cell": {"a": 5.451, "c": 5.641}, "sites": [["Zn", "1a", 0, 0, 0], ["Al", "2f", 0.5, 0, 0.5], ["Se", "4n", 0.2644, 0.2644, 0.2441]], "relaxed_in": "r²SCAN", "starting_structure": "a calculated one from the Alexandria database"}, "ground_state": {"method": "r²SCAN", "program": "our DFT code", "energy_above_hull_meV_per_atom": 10, "magnetic_order": "none"}, "notes_on_the_results": {"notes": ["Part of Al 3p lies far down, among the s bands, which pull its lower mark down to −12.7 eV, and can pull its centre too, which comes out at −5.64 eV, so neither is given as a value.", "The rest of the states lies in shells that aren't named, such as most elements' outer s, or in no orbital, as between the atoms. At the conduction-band bottom it is so large that the named shells are a poor description. Most metals' empty p shells aren't projected on, so their neighbours' counts and shares take in part of that weight.", "The remaining notes are on the crystal's structure and ground state.", "The crystal lies 10 meV per atom above another structure of this formula, a measured one (COD 1537366) in space group I-4."]}, "run_times": {"this_property": ["Our DFT code, r²SCAN single point with density of states (7 atoms, 5×5×5 k-mesh, 10×10×10 k-mesh for the density of states): 35 s on 4 vCPUs (AMD EPYC)."]}}